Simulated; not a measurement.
{"formula": "Ti3Ta2Mo3", "space_group": "Immm", "property": "plasma frequency and Fermi velocity", "method": {"name": "r²SCAN", "program": "The DFT code and BoltzTraP2 26.3.1", "known_error": "In our tests on 28 metals, its plasma frequencies missed the measured ones by 13% in the median and were mostly too high, most of all in the magnets Fe and FeSn, at 1.7 and 2.6 times the measured."}, "notes": ["BoltzTraP2 interpolated the bands from 4935 irreducible k-points. The sums over the Fermi surface are at 300 K, without spin–orbit coupling. The plasma frequency is Drude's, unscreened. All electrons are taken to have one mean free path λ, which isn't calculated. Correlations that make electrons heavier are left out."], "values": {"plasma_frequency_eV": 5.46, "rms_fermi_velocity_1e5_m_per_s": 3.91, "resistivity_times_mean_free_path_1e-16_ohm_m2": 6.84, "lowest_plasma_frequency_eV": 5.05, "highest_plasma_frequency_eV": 6.17, "resistivity_times_mean_free_path_along_best_axis_1e-16_ohm_m2": 5.23, "resistivity_times_mean_free_path_along_worst_axis_1e-16_ohm_m2": 8.36}, "structure": {"cell": {"a": 3.248, "b": 4.701, "c": 17.267}, "sites": [["Ti", "2a", 0, 0, 0], ["Ti", "4j", 0.5, 0, 0.3822], ["Ta", "4i", 0, 0, 0.2426], ["Mo", "2c", 0.5, 0.5, 0], ["Mo", "4j", 0.5, 0, 0.1229]], "relaxed_in": "r²SCAN", "starting_structure": "a calculated one from the Alexandria database"}, "ground_state": {"method": "r²SCAN", "program": "dft", "energy_above_hull_meV_per_atom": 94, "magnetic_order": "none"}, "notes_on_the_results": {"notes": ["The plasma frequency is 6.17 eV along a, 5.10 along b and 5.05 along c, with a root mean square of 5.46. On their own k-mesh, these sums have 1.23 states per eV and atom at the Fermi level.", "The resistivity times λ is 5.23 × 10⁻¹⁶ Ω m² along a, 7.83 along b and 8.36 along c, with a harmonic mean of 6.84."]}, "run_times": {"this_property": ["r²SCAN single point with band energies (8 atoms, 336 k-points, bands at 103 k-points): 19 s on 4 vCPUs (Intel Xeon).", "r²SCAN single point with band energies, 12 runs (8 atoms, 336 k-points): from 7 s (bands at 320 k-points) to 31 s (bands at 1,234 k-points) on 16 vCPUs, summing to 3.0 min.", "BoltzTraP2, band interpolation and Boltzmann transport, 4 runs (8 atoms, 11 bands): from 4 s (103 irreducible k-points) to 21 s (1,855 irreducible k-points) on 4 vCPUs (AMD EPYC), summing to 39 s.", "BoltzTraP2, band interpolation and Boltzmann transport (8 atoms, 11 bands, 4,935 irreducible k-points): 77 s on 32 vCPUs (AMD EPYC).", "Together these used 93 vCPU-minutes."]}}